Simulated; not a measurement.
{"formula": "W3MoSe6S2", "space_group": "P3m1", "property": "spin–orbit splittings at the band edges", "method": {"name": "r²SCAN with spin–orbit coupling", "program": "dft", "known_error": "In our tests on 11 semiconductors with no atom heavier than tellurium, r²SCAN's split-off energies were typically 5% under the measured ones (in Carrier and Wei, arXiv:cond-mat/0403409), while its gaps are usually too narrow, and its spin splittings have had only one test against measurement (Sakano et al., arXiv:1205.3005)."}, "notes": ["The bands, and so the gap, were made self-consistent with spin–orbit coupling, with no atom moved."], "caution": "The crystal's structure or ground state is in some doubt; see the notes after the results.", "structure": {"cell": {"a": 3.266, "c": 25.963}, "sites": [["W", "1a", 0, 0, 0], ["W", "1a", 0, 0, 0.5003], ["W", "1b", "1/3", "2/3", 0.2459], ["Mo", "1b", "1/3", "2/3", 0.7543], ["Se", "1a", 0, 0, 0.1813], ["Se", "1a", 0, 0, 0.3105], ["Se", "1a", 0, 0, 0.69], ["Se", "1a", 0, 0, 0.8187], ["Se", "1b", "1/3", "2/3", 0.4357], ["Se", "1b", "1/3", "2/3", 0.565], ["S", "1b", "1/3", "2/3", 0.059], ["S", "1b", "1/3", "2/3", 0.941]], "relaxed_in": "r²SCAN+rVV10", "starting_structure": "a calculated one from the Alexandria database"}, "values": {"r²SCAN_gap_without_the_coupling_eV": 0.64, "r²SCAN_gap_with_the_coupling_eV": 0.57, "valence_top_at": "Γ", "conduction_bottom_at": "K", "valence_spin_splitting_meV": 0, "valence_spin_splitting_coefficient_α_eV_Å": "under 0.05", "conduction_spin_splitting_meV": 18}, "ground_state": {"method": "r²SCAN+rVV10", "program": "dft", "energy_above_hull_meV_per_atom": 12, "magnetic_order": "none"}, "notes_on_the_results": {"notes": ["Without the coupling, neither edge is a threefold level that lies clear of the other bands, so no split-off energy is given.", "Spins at the valence edge: the band's two branches lie within 1 meV of each other. Near Γ they have no splitting that is linear in k, or one with a coefficient under 0.05 eV Å. The fit gives about 0.014, which is too small to be resolved here.", "Spins at the conduction edge: the band's two branches lie 18 meV apart, with their spins along [0 0 1]. The edge is a valley away from the k-points at which time reversal makes them meet, so it has no linear coefficient.", "The remaining notes are on the crystal's structure and ground state.", "At its size, the gap in r²SCAN+rVV10 is typically 20 to 40% too narrow, by our tests, and can be under half the real one."]}, "run_times": {"this_property": ["r²SCAN single point, 2 runs (12 atoms): 9 s (49 k-points) and 22 s (225 k-points) on 4 vCPUs (AMD EPYC).", "r²SCAN single point with band energies (12 atoms, 144 k-points, bands at 78 k-points): 14 s on 16 vCPUs (AMD EPYC).", "r²SCAN single point with band energies, 2 runs (12 atoms, 144 k-points): 15 s (bands at 6 k-points) and 20 s (bands at 17 k-points) on 4 vCPUs (AMD EPYC).", "r²SCAN+SOC single point with band energies (12 atoms, 144 k-points, with a search for the band edges over many further k-points): 77 s on 16 vCPUs (AMD EPYC).", "Together these used 29 vCPU-minutes."]}}